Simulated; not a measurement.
{"formula": "Mg8Sn3Ge", "space_group": "Pm-3m", "property": "refractive index and optical absorption", "method": {"name": "r²SCAN with spin–orbit coupling, by independent particles, with the shift that would give HSE06's gap without the coupling, and without excitons, local fields or phonons", "program": "dft", "known_error": "In our tests it missed 15 measured gaps of compounds of Tl, Pb or Bi by 0.4 eV on average, mostly too low, and eight refractive indices were 4% too high."}, "notes": ["Each transition is smeared by 0.1 eV, which limits how well an onset is placed.", "The remaining notes are on the crystal's structure and ground state.", "The ground state's two gaps alone don't show whether spin–orbit coupling has inverted the bands.", "With spin–orbit coupling a gap in r²SCAN is usually too narrow, unless the bands are inverted, so it needn't be nearer the real one than the gap without."], "caution": "Some of these results are doubtful; see the notes after them.", "structure": {"cell": {"a": 6.665}, "sites": [["Mg", "8g", 0.2449, 0.2449, 0.2449], ["Sn", "3c", 0, 0.5, 0.5], ["Ge", "1a", 0, 0, 0]], "relaxed_in": "r²SCAN", "starting_structure": "a calculated one from the Alexandria database"}, "values": {"refractive_index_at_long_wavelengths": 3.95, "electronic_permittivity": 15.6, "refractive_index_at_589_nm": 5.68, "abbe_number": null, "onset_of_direct_absorption_at_1_per_μm_eV": 1.47, "onset_above_band_gap_eV": 1.24, "onset_of_direct_absorption_at_10_per_μm_eV": 2.07, "direct_absorption_at_589_nm_per_μm": 12, "efficiency_of_an_ideal_solar_cell_0.5_μm_thick_by_direct_absorption_percent": 1.1}, "ground_state": {"method": "r²SCAN", "program": "dft", "energy_above_hull_meV_per_atom": 12, "magnetic_order": "none"}, "notes_on_the_results": {"notes": ["Every transition is moved up by 0.01 eV, which without the coupling would make the least direct gap 0.37 eV, as in HSE06. The coupling narrows r²SCAN's least direct gap by 0.14 eV, to 0.22 eV, which the shift makes 0.23 eV. It narrows r²SCAN's band gap by 0.14 eV, and the same change turns the 0.37 eV in HSE06 into 0.23 eV.", "Direct absorption that is under 1 per μm, but can still matter in a thick piece, begins at the least direct gap of 0.23 eV. The absorption at 589 nm is rough: near that height above the edge, a sum on this k-mesh without the coupling is up to 20% off the converged absorption. The absorption that is given below without the coupling is the converged one.", "Up to 7 eV, the mean ε₂, smoothed by 0.1 eV, has a peak of 58 at 2.8 eV.", "Light of 589 nm lies above the direct gap, so the index there is the real part of a complex one, which we haven't tested and which can change fast with the wavelength. The index rises by 2.3183 from 656 to 486 nm, for an Abbe number of 2.0, which doesn't count, since the crystal absorbs at or near those wavelengths.", "Sunlight (AM1.5G) offers 69.0 mA/cm² above the band gap of 0.23 eV, of which a film 500 nm thick on a mirror, with no reflection at its front, absorbs 42.6. With only the radiative loss of a perfect absorber with that gap, a film's efficiency would be 1.1%.", "Without the coupling, by the same functional and shift, absorption would reach 1 per μm at 1.53 eV, which is 1.16 eV above its band gap of 0.37 eV; at 589 nm the absorption would be 7.6 per μm and the index 5.66; a film's efficiency would be 4.6%.", "The onsets share the error of HSE06's gap. In our tests on 27 semiconductors to which it gave under 1 eV, HSE06 missed the measured gap by 0.2 eV on average.", "The remaining notes are on the crystal's structure and ground state.", "In r²SCAN, a gap as narrow as this crystal's is often half the real one, or less."]}, "run_times": {"this_property": ["r²SCAN single point (12 atoms, 32 k-points): 7 s on 4 vCPUs (AMD EPYC).", "HSE06 single point (12 atoms, 54 k-points): 11 s on 16 vCPUs (AMD EPYC).", "r²SCAN+SOC single point with band energies (12 atoms, 54 k-points, with a search for the band edges over many further k-points): 10 s on 16 vCPUs (AMD EPYC).", "r²SCAN+SOC single point with independent-particle optics (12 atoms, 5×5×5 k-mesh, 25×25×25 k-mesh for the optics, 246 bands): 7.7 min on 16 vCPUs (AMD EPYC).", "r²SCAN single point with independent-particle optics (12 atoms, 5×5×5 k-mesh, 25×25×25 k-mesh for the optics, 123 bands): 53 s on 16 vCPUs (AMD EPYC).", "r²SCAN single point with independent-particle optics (12 atoms, 108 k-points, 123 bands, k·p interpolation between the k-points): 53 s on 4 vCPUs (AMD EPYC).", "Together these used 2.4 vCPU-hours."]}}